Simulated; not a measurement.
{"fragment": "Al(EtCp)Cl", "formula": "AlC7H9Cl", "abbreviations": {"EtCp": "ethylcyclopentadienyl, C7H9"}, "face": "NiAl(110)", "about": "Part of a network of reactions for the thermal atomic layer deposition of NiAl on itself. The slab was cut from the crystal at rev-vdW-DF2's lattice (a = 2.881 Å), and is 6.2 Å thick, with its lowest 50% of atoms held and Al and Ni outermost. In rev-vdW-DF2 it had the lowest surface energy of 8 endings of 5 low-index faces that aren't polar, each in its smallest cell, at chemical potentials midway between those of the film's equilibria with its two neighbouring solids. In rev-vdW-DF2's tests of this slab with Cl, CO and an adatom, a finer k-mesh than the energies' moved an energy of adsorption by up to 0.02 eV (1.2%), a wider cell (where the site was the same) by 0.01 eV (1.1%), and more held layers by 0.04 eV (2.9%), where the percentages are of those energies' mean size.", "method": "Plane-wave PAW DFT. rev-vdW-DF2 made the structures and vibrations, from starts that learned potentials proposed, and r²SCAN+rVV10, optB88-vdW and RPBE are single points on those structures. optB88-vdW is close kin to rev-vdW-DF2, so their agreement shows little, and RPBE has no dispersion, so it binds large fragments too weakly. A star marks what is adsorbed. Each fragment is alone in its cell on a clean face, where a film that grows is crowded and rough. Energies are electronic, with no zero-point energy unless they say so. The slab is Al32Ni32, with its lowest 32 atoms held, in a cell of 0.94 nm² by 25 Å, with a dipole correction. Its k-mesh is 2×2 shifted for structures and 3×3 for energies, which are extrapolated from a Gaussian smearing of 0.2 eV. Each energy had a search for lower electronic states. rev-vdW-DF2's also tested for a magnet, and the other methods have spin only where it found one. Free molecules and solids were relaxed in rev-vdW-DF2 too, in cells and meshes of their own, and each method has one cutoff for them and the slab. Atoms count as bonded within 1.22 times the sum of their covalent radii plus 0.1 Å, and hollows of different stacking aren't told apart. Wavenumbers are with the slab held still, so by the reduced mass the stretch of a bond to one of its atoms is too low, by up to about half where that atom is much the lighter.", "search": "The learned potential PET-MAD relaxed 112 starts, which were made by docking it at random sites. It then tried 96 changes to the lowest. Another learned potential relaxed 144 more starts. DFT relaxed 5 of the proposed structures.", "known_errors": ["Against 9 binding energies of H, O and small molecules on Ru, Rh and Ir, derived from measurements, the mean absolute error was 0.33 eV (29% of the mean size) in rev-vdW-DF2, 0.49 (43%) in r²SCAN+rVV10, 0.33 (29%) in optB88-vdW and 0.29 (25%) in RPBE. In rev-vdW-DF2, all of them were too strong. RPBE's error is mostly that of NH₃ and two alkanes, which it binds too weakly or not at all. In rev-vdW-DF2, 7 differences between them of over 0.2 eV (0.61 on average) were 25% off, and 100% had the right sign. So rev-vdW-DF2 missed our pass mark (0.2 eV and 25%, with differences under 50% off and 85% right in sign). Trends between faces are barely tested. No measured case had a halogen, a precursor or a large ligand, or was on Mo or a compound.", "In all 26 whole reactions that were checked against tabulated enthalpies (of metal halides, carbonyls and RuO₄), all four methods put the way from the gaseous precursor to the film too far uphill, by a mean 1.6 to 1.9 eV a molecule (47% to 57% of the mean size). Their spread doesn't show this error, and how it's shared among the steps is unknown.", "A random 75 early fragments were searched again, about three times as hard and from another seed. In rev-vdW-DF2 that found a state over 0.1 eV lower (3% of a mean formation energy) in 6 of them, by at most 0.8 eV. The larger ones among them had had about 50 to 65 starts on PET-MAD, where later ones have 112."], "first_starts_that_became_something_else_on_PET-MAD": {"Al(EtCp)* + Cl*": 17, "Al(cyclo[C(CH2CH3)CCHCHCH])Cl* + H*": 1}, "formation_energy_eV": {"reaction": "Al(solid) + 7 CH4(g) + HCl(g) → Al(EtCp)Cl* + 10 H2(g)", "rev-vdW-DF2": 4.22, "r²SCAN+rVV10": 4.93, "optB88-vdW": 3.99, "RPBE": 6.5, "range": "2.51 eV, 51% of their mean size (0.94 eV without RPBE)", "signs": "agree"}, "in_rev-vdW-DF2": {"bonded": "Al to 2 Al and 2 Ni; Cl to 1 Al", "bonds_to_the_slab_Å": {"Al1–Ni(s)": [2.44, 2.48], "Al1–Al(s)": [2.83, 2.91], "Cl18–Al(s)": [2.51]}, "own_bonds_Å": {"C2–C6": 1.53, "C6–C9": 1.5, "C9–C10": 1.42, "C10–C12": 1.41, "Al1–C14": 2.14, "C12–C14": 1.42, "Al1–C16": 2.17, "C9–C16": 1.42, "C14–C16": 1.46, "Al1–Cl18": 2.31}, "bader_charge_e": 0.16, "bader_charges_e": {"Al1": 1.73, "C2": 0.03, "C6": 0.05, "C9": -0.05, "C10": -0.1, "C12": -0.08, "C14": -0.37, "C16": -0.35, "Cl18": -0.86}, "work_function_eV": {"clean": 4.89, "with_it": 4.39}, "d_band_centre_of_the_bonded_atoms_when_clean_eV": -1.53, "largest_move_of_a_slab_atom_Å": 0.12, "wavenumbers_cm-1": "32 47 56 67 73 98 108 129 139 148 195 221 229 301 316 416 447 579 602 617 743 746 768 805 832 872 899 973 992 1042 1045 1053 1053 1195 1201 1236 1293 1346 1354 1362 1403 1418 1442 1450 1474 2833 2917 2933 2994 3009 3109 3118 3125 3133", "poses_and_their_eV_above_it_on_the_structures_mesh": [["Al to 2 Al and 2 Ni; Cl to 1 Al", 0.0], ["Al to 2 Al and 2 Ni; Cl to 1 Al", 0.1]], "structure_Å": "Al1 0.00 0.00 1.94; C2 -3.04 -2.30 3.76; H3 -2.32 -2.66 3.00; H4 -2.58 -2.41 4.75; H5 -3.92 -2.96 3.72; C6 -3.44 -0.85 3.48; H7 -3.99 -0.79 2.52; H8 -4.19 -0.52 4.23; C9 -2.32 0.14 3.47; C10 -2.42 1.49 3.08; H11 -3.32 1.98 2.71; C12 -1.16 2.11 3.25; H13 -0.93 3.15 3.01; C14 -0.24 1.15 3.73; H15 0.76 1.34 4.12; C16 -0.98 -0.10 3.87; H17 -0.60 -1.00 4.36; Cl18 1.85 -1.24 2.56; Al(s) -1.77 1.27 0.00; Al(s) 1.74 -1.20 0.06; Ni(s) 0.74 1.15 -0.12; Ni(s) -0.83 -1.05 -0.10"}, "run_times": ["a search for a fragment's poses with the learned potential PET-MAD (82 atoms): 935 s on 16 vCPUs (AMD EPYC).", "relaxations with a learned potential, and not DFT (82 atoms): 19 s on one shared H100.", "rev-vdW-DF2 relaxation of a slab, 6 runs (64 to 82 atoms): 23 to 360 s each on 16 vCPUs (AMD EPYC).", "rev-vdW-DF2 single point on a slab, with a search for lower electronic states, 3 runs (64 to 82 atoms): 12 to 363 s each on 16 vCPUs (AMD EPYC).", "r²SCAN+rVV10 single point on a slab, with a search for lower electronic states, 2 runs (64 to 82 atoms): 68 to 166 s each on 16 vCPUs (AMD EPYC).", "optB88-vdW single point on a slab, with a search for lower electronic states, 2 runs (64 to 82 atoms): 25 to 62 s each on 16 vCPUs (AMD EPYC).", "RPBE single point on a slab, with a search for lower electronic states, 2 runs (64 to 82 atoms): 17 to 37 s each on 16 vCPUs (AMD EPYC).", "rev-vdW-DF2 force constants of an adsorbate by finite differences in the DFT code, 3 runs (82 atoms): 518 to 570 s each on 16 vCPUs (AMD EPYC)."]}